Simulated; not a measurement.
{"formula": "Cs2Rb4Au2O", "space_group": "I4/mmm", "property": "band gap", "method": {"name": "HSE06, without phonons or spin–orbit coupling", "program": "dft", "known_error": "In our tests HSE06 closed several narrow gaps, of up to 0.3 eV, and an optical one of 0.75 eV. A zero can also be false where the real crystal has a lower symmetry."}, "notes": ["The calculation keeps the crystal's symmetry, so it could miss a gap that needs orbitals or charges to order, or atoms to pair."], "values": {"band_gap_eV": 0.0, "band_gap_with_spin_orbit_eV": null}, "structure": {"cell": {"a": 7.988, "c": 11.677}, "sites": [["Cs", "4e", 0, 0, 0.2361], ["Rb", "8h", 0.2362, 0.2362, 0], ["Au", "4d", 0, 0.5, 0.25], ["O", "2a", 0, 0, 0]], "relaxed_in": "r²SCAN", "starting_structure": "a calculated one from the Alexandria database"}, "ground_state": {"method": "r²SCAN", "program": "dft", "energy_above_hull_meV_per_atom": 65, "band_gap_eV": 0.0, "band_gap_with_spin_orbit_eV": 0.0, "magnetic_order": "none"}, "notes_on_the_results": {"notes": ["HSE06 with spin–orbit coupling wasn't run, since so plain a metal would have no gap with it either."]}, "run_times": {"this_property": ["HSE06 single point with band energies (9 atoms, 75 k-points, bands at 6 k-points): 17 s on 16 vCPUs (AMD EPYC)."]}}